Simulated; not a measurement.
{"property": "binding energies and charge levels of a defect pair", "host": "rhombohedral LaAlO₃", "formula": "LaAlO3", "space_group": "R-3c", "defect": "F on a site of O next to F on a site of O", "symbol": "F_O–F_O", "method": "The defects' values and the gaps are calculated by DFT, and not measured. The main ones are the hybrid HSE06's, with PBE0's and r²SCAN's beside them where those were obtained. The program is the DFT code, a plane-wave PAW code, at 420 eV, with one mean-value k-point in each supercell. In every functional the cell is held at r²SCAN's lattice, and the host's sites and the distances between them are r²SCAN's. At each charge r²SCAN relaxed many starts in the small cell (sites, bonds made or broken, spins and random moves), and the best of those in the main cell. HSE06 then relaxed the best few at the charges that might be stable, with further starts where a carrier might settle on one atom. PBE0, whose gap is wider, relaxed HSE06's lowest states again. Charged cells have Kumagai and Oba's correction (Phys. Rev. B 89, 195205), by our own code, with the static permittivity. Band edges are the perfect crystal's in the same functional, a hybrid's from a coarse mesh plus r²SCAN's change to a fine one, and they aren't shifted to the measured gap. As a check of the size, r²SCAN's lowest structures were relaxed again in the large cell. There is no spin–orbit coupling, dispersion term or vibrational energy. Each run's spin is collinear and fixed. Open shells with no net spin were tried only on dangling bonds in a covalent crystal, or where some moments had turned over by themselves. Holes on separate anions were mostly tried only with parallel spins, so their net spin is undecided.", "known_error": "Against 60 measured levels of pairs, most of them in Si and none a deep one in an oxide, this method's HSE06 missed by 0.09 eV on average and by at most 0.42, so close levels or spins may be in the wrong order, and 14 of the 60 came out metastable or at or beyond a band's edge. Against 18 measured binding energies HSE06 missed by 0.21 eV on average and by at most 0.74, nearly always binding too strongly. Other functionals' values weren't checked against measurements. Levels in wide-gap oxides and nitrides are probably less sure, since they move with the share of exact exchange. The large cell moved about 95% of r²SCAN's levels and bindings by 0.09 eV or less, though it tends to move a layered host's further. Searching 61 defects again, with three times the random moves, found a lower state in HSE06 for 5 of them, by 0.2 to 0.5 eV, and at 7 of 183 stable charges.", "definitions": "The two parts are nearest neighbours of their kinds of site, and an interstitial lies beside its partner or on an atom beside it. A binding energy is the separate parts' energy less the pair's, so it's positive where they attract. At a fixed charge the parts share it in the cheapest way that their counted states allow, which may leave a hole (h⁺) or an electron (e⁻) to the crystal. At a given Fermi level each has its own stable charge, and electrons come and go at that level. A neutral defect is the lowest of its neutral state and its charged ones with their carriers given to the crystal, at the band's edge or self-trapped. Each charge has the lowest sites, shape and spin that were found for it, so a level may join states on unlike sites. Levels are thermodynamic. Stable charges, structures and unlabelled values are HSE06's. A level at or just beyond an edge is of a localised state, and may lie inside the real gap, above all where HSE06's is too narrow. Another functional's values are for the same charges, from its own valence band, and may lie outside its own gap. They're left out where no such state was obtained in it, or its lowest isn't counted. A state isn't counted if a carrier has over 30% of its weight spread on the far half of the atoms, so shallow, hydrogen-like levels are missing, and such a donor or acceptor shows as charged across the gap. Nor is one in which the host breaks down at an extreme charge, by joining its anions with more holes than the parts bring or by further atoms leaving their sites, though most that have a milder charge's shape do count, as do most pairs with v_O at +2. Such states weren't searched in full. A state's energy is its cell's less the perfect cell's, with its electrons exchanged at the valence band's top and no reservoir for its atoms. Its nearest atoms are in Å from its middle. An atom's moment is the spin in its share of the cell, which can be a neighbour's dangling bond's. A small v is a vacancy.", "notes_with_values_in_HSE06_unless_they_name_another_method": [], "band_gap_eV": {"HSE06": 5.33, "PBE0": 6.08, "r2SCAN": 4.4}, "binding_energies": {"at_fixed_charge": [{"reaction": "F_O(+1) + F_O(+1) → F_O–F_O(+2)", "binding_eV": {"HSE06": -0.2, "PBE0": -0.21, "r2SCAN": -0.2, "r2SCAN_in_the_large_cell": -0.17}}], "by_fermi_level_in_HSE06": [{"fermi_level": "the valence band's top", "reaction": "F_O(+1) + F_O(+1) → F_O–F_O(+2)", "binding_eV": {"HSE06": -0.2}}, {"fermi_level": "mid-gap", "reaction": "F_O(+1) + F_O(+1) → F_O–F_O(+2)", "binding_eV": {"HSE06": -0.2}}, {"fermi_level": "the conduction band's bottom", "reaction": "F_O(+1) + F_O(+1) → F_O–F_O(+2)", "binding_eV": {"HSE06": -0.2}}], "between_neutral_defects_in_HSE06": {"binding_eV": {"HSE06": -0.2}, "with_their_carriers_in_the_crystal": ["F_O–F_O(+2)", "F_O(+1)"]}, "further_apart_in_r2SCAN": {"charge": 2, "about": "Some pairings beyond nearest neighbours, on the nearest pair's kinds of site, each relaxed once at its spin, with no search. A negative energy means that it's bound more strongly.", "pairings": [{"sites_apart_Å": 3.57, "energy_above_the_nearest_pair_eV": {"r2SCAN": -0.09}}, {"sites_apart_Å": 4.03, "energy_above_the_nearest_pair_eV": {"r2SCAN": -0.11}}, {"sites_apart_Å": 4.56, "energy_above_the_nearest_pair_eV": {"r2SCAN": -0.07}}, {"sites_apart_Å": 4.74, "energy_above_the_nearest_pair_eV": {"r2SCAN": -0.08}}, {"sites_apart_Å": 4.93, "energy_above_the_nearest_pair_eV": {"r2SCAN": -0.09}}, {"sites_apart_Å": 5.36, "energy_above_the_nearest_pair_eV": {"r2SCAN": -0.09}}, {"sites_apart_Å": 5.37, "energy_above_the_nearest_pair_eV": {"r2SCAN": -0.1}}, {"sites_apart_Å": 5.37, "energy_above_the_nearest_pair_eV": {"r2SCAN": -0.06}}]}}, "stable_charges_in_HSE06": [2], "charge_transition_levels": [], "parts_alone": {"F_O": {"stable_charges_in_HSE06": [1], "charge_transition_levels": []}}, "states": [{"method": "HSE06", "charge": 2, "stable_for_fermi_levels_eV": [0.0, 5.33], "net_spin_μB": 0, "structure": "One F lies 0.35 Å from a 6-fold site of O, with 2 Al at 1.99 to 2.10 Å, 2 La at 2.55 to 2.76 Å and 1 F at 2.57 Å. One F lies 0.30 Å from a 6-fold site of O, with 2 Al at 1.98 to 2.06 Å, 1 F at 2.57 Å and 2 La at 2.66 to 2.68 Å. Those two atoms are 2.57 Å apart.", "energy_eV": {"HSE06": -488.019}, "of_which_Kumagai_Oba_correction_eV": 0.265, "nearest_atoms": ["F -0.64 0.51 0.99", "F 0.64 -0.51 -0.99", "Al -0.77 -1.29 0.17", "Al 2.08 0.47 -2.09", "Al -0.69 2.05 2.42", "La -0.72 2.07 -1.02", "O -1.94 -0.47 -1.02", "O 0.63 -1.72 1.30", "O 3.29 -0.50 -1.02", "O 1.94 1.79 -0.75", "La 2.05 -2.77 -0.96", "O 0.63 1.26 -2.99", "O 0.62 2.85 1.33", "O -0.68 -2.84 -0.76", "O -2.05 -1.73 1.36", "O 1.97 -1.00 -3.26", "La -0.73 -1.17 -3.20", "O 0.65 1.05 3.28", "O -2.02 2.81 1.33", "O -2.00 1.01 3.28", "La 2.10 0.42 1.30", "La -3.46 0.42 1.26", "La -0.68 -1.16 3.48", "O 0.64 -3.32 -3.03", "O -3.37 1.83 -0.77"]}], "search": {"charges_tried": [0, 1, 2], "r2SCAN_relaxations_in_the_small_cell": 96, "r2SCAN_relaxations_in_the_main_cell": 3, "HSE06_relaxations": 1}, "host_crystal": {"lattice": "relaxed in r²SCAN", "primitive_cell_Å": ["-2.6840 1.5496 4.3700", "-2.6840 -1.5496 -4.3700", "0.0000 -3.0992 4.3700"], "atoms_Å": ["La -2.6840 -1.5496 -1.0925", "La -2.6840 -1.5496 5.4625", "Al 0.0000 0.0000 0.0000", "Al -2.6840 -1.5496 2.1850", "O -2.8458 0.0000 3.2775", "O -2.5221 -3.0992 1.0925", "O -3.9450 -2.4646 3.2775", "O -1.4229 -0.6346 1.0925", "O -1.2610 -2.1842 3.2775", "O -4.1069 -0.9150 1.0925"], "static_permittivity_in_r2SCAN_xx_yy_zz": [25.7, 25.7, 28.8], "supercells": {"small": {"atoms": 80, "nearest_image_Å": 10.7}, "main": {"atoms": 160, "nearest_image_Å": 13.1, "matrix": [[-1, 1, -1], [-1, 1, 3], [3, 1, -1]], "k_point": [0.23, -0.23, -0.25]}, "large": {"atoms": 330, "nearest_image_Å": 16.1}}}, "run_times": ["search of many r²SCAN relaxations, four at a time, in the small cell, 5 runs (80 atoms): 198 to 844 s each on 16 vCPUs (AMD EPYC).", "r²SCAN relaxation, in the main cell, 12 runs: 46 to 151 s each on 8 vCPUs (AMD EPYC).", "HSE06 band edges, in the primitive cell (10 atoms): 12 s on 32 vCPUs (AMD EPYC).", "r²SCAN band edges, in the primitive cell, 2 runs (10 atoms): 6 to 11 s each on 32 vCPUs (AMD EPYC).", "HSE06 relaxation, in the main cell, 2 runs: 6 s each on one H100.", "r²SCAN relaxation, in the large cell, 2 runs: 5 to 7 s each on one H100.", "PBE0 relaxation, in the main cell, 2 runs: 6 to 9 s each on one H100.", "PBE0 band edges, in the primitive cell (10 atoms): 12 s on 32 vCPUs (AMD EPYC)."]}